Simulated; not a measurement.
{"formula": "CaMg(TeO3)2", "space_group": "C2/c", "property": "Bader charges", "method": {"name": "r²SCAN, with Bader's analysis of the density", "program": "our DFT code", "known_error": "In our tests on over 100 crystals, our DFT code's and VASP's mean charges of an element differed by 0.01 e in the median, and by about 0.3 e at most, in perchlorates, where our DFT code's match a calculation with all the electrons."}, "notes": ["Sites are numbered by element in the order of the structure's list, and are given only where an element's atoms differ by 0.05 e or more.", "A Bader charge is not an oxidation state: in a salt it's usually smaller, and in an alloy it also counts how the atoms share the space.", "Our own script averages the atoms' charges, and gives any maximum of the density on a bond between two like atoms of a non-metal or metalloid to those atoms.", "The values leave out spin–orbit coupling.", "The remaining notes are on the crystal's structure and ground state.", "The gap in r²SCAN is typically 20 to 30% too narrow, by our tests."], "structure": {"cell": {"a": 10.195, "b": 10.323, "c": 7.005, "beta": 116.17}, "sites": [["Ca", "4e", 0, 0.0597, 0.25], ["Mg", "4e", 0, 0.7418, 0.25], ["Te", "8f", 0.1951, 0.3622, 0.2709], ["O", "8f", 0.099, 0.1207, 0.6469], ["O", "8f", 0.1288, 0.367, 0.9789], ["O", "8f", 0.1912, 0.1829, 0.301]], "relaxed_in": "r²SCAN", "starting_structure": "a calculated one from the Alexandria database"}, "values": {"mean_charges_e": {"Ca": 1.62, "Mg": 1.76, "Te": 2.33, "O": -1.34}, "charges_of_unlike_sites_e": {"O1": -1.39, "O2": -1.34, "O3": -1.28}, "mean_basin_volumes_Å3": {"Ca": 12.4, "Mg": 5.4, "Te": 20.5, "O": 17.8}}, "ground_state": {"method": "r²SCAN", "program": "our DFT code", "energy_above_hull_meV_per_atom": 95, "magnetic_order": "none"}, "run_times": {"this_property": ["Our DFT code, r²SCAN single point with Bader charges (20 atoms, 120 k-points): 12 s on 16 vCPUs (AMD EPYC)."]}}